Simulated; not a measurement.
{"formula": "RaAg2GeSe4", "space_group": "I222", "property": "electric field gradients and quadrupole couplings", "method": {"name": "r²SCAN+rVV10", "program": "dft", "known_error": "In our tests on 74 crystals, 83 quadrupole couplings of various elements lay typically 10% from the measured ones, and within 25% four times in five, though small ones can be far off."}, "notes": ["The gradients are for atoms at rest. Vzz is the tensor's principal value of largest size. A coupling is the size of eQVzz/h, for the isotope's tabulated quadrupole moment Q (Stone, IAEA, INDC(NDS)-0833, 2021).", "We haven't compared a gradient at Ra with measurement, so the known error doesn't cover it.", "The values leave out spin–orbit coupling.", "The remaining notes are on the crystal's structure and ground state.", "Nearly all the compounds of Ra from which the hull is built are copies of like elements' compounds, so a missing competing phase is likelier than usual.", "r²SCAN+rVV10 puts Cu's and Ag's filled d levels too high, so such a compound's gap is typically 0.6 to 1.1 eV too narrow, and can close."], "structure": {"cell": {"a": 7.008, "b": 7.414, "c": 8.42}, "sites": [["Ag", "4i", 0, 0, 0.3184], ["Ra", "2b", 0.5, 0, 0], ["Ge", "2d", 0, 0.5, 0], ["Se", "8k", 0.1928, 0.3117, 0.8401]], "relaxed_in": "r²SCAN+rVV10", "starting_structure": "a guess, made by putting other elements into another crystal's structure, with its cell estimated from like compounds, by learned potentials and a fit to DFT's volumes"}, "values": {"sites": {"Ag": {"Vzz_1e21_V_per_m2": -13.9, "asymmetry": 0.32}, "Ra": {"Vzz_1e21_V_per_m2": -6.48, "asymmetry": 0.69}, "Ge": {"Vzz_1e21_V_per_m2": 0.94, "asymmetry": 0.0, "Vzz_axis": "along c", "isotope": "73Ge", "quadrupole_coupling_size_MHz": 4.45, "highest_NQR_line_MHz": 0.742}, "Se": {"Vzz_1e21_V_per_m2": 29.4, "asymmetry": 0.71}}}, "ground_state": {"method": "r²SCAN+rVV10", "program": "dft", "energy_above_hull_meV_per_atom": 0, "magnetic_order": "none"}, "notes_on_the_results": {"notes": ["By Löwdin's projections, Ge's p orbital along the axis of Vzz holds 0.75 electrons, and the two across it 0.76 each on average. These counts move charge from anions to cations, so they compare only between sites with like neighbours, and to about 0.03 electron. In our tests an imbalance of under 0.2 electron followed the gradient poorly."]}, "run_times": {"this_property": ["r²SCAN+rVV10 single point with electric field gradients (8 atoms, 192 k-points): 63 s on 4 vCPUs (Intel Xeon).", "r²SCAN+rVV10 single point (8 atoms, 192 k-points): 80 s on 4 vCPUs (Intel Xeon).", "Together these used 9.5 vCPU-minutes."]}}